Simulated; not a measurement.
{"formula": "CuNi9O10", "space_group": "P-1", "property": "phonon spectrum", "method": {"name": "harmonic phonons by finite displacements in r²SCAN+U", "program": "The DFT code for the forces and phonopy 4.13 for the interpolation, with our own scripts for the force constants and sums", "known_error": "In our tests of r²SCAN on magnetic insulators, mostly with a U, the highest optical frequency at Γ, without any longitudinal shift, was typically 1% from the measured one and at worst 35% (17 crystals), and the entropy, which lacks the spins' part, up to 22% too low (4)."}, "notes": ["The force constants are from frozen waves at 8 distinct wavevectors, on a superlattice that is at least 10 Å across.", "The LO–TO splitting is from Born charges and ε∞ found by perturbation theory with PBEsol+U, on the crystal as relaxed in PBEsol+U, with a U of 7 eV on Cu and 6.2 eV on Ni, so the longitudinal modes and the highest frequency are less sure than the rest.", "The optical frequencies at Γ are without the shift of the longitudinal modes.", "The sums over the modes are given whether or not the crystal survives to each temperature, and leave out anharmonicity, thermal expansion and the spins' part.", "The forces are those of its calculated ferrimagnetic order at 0 K.", "An instability between the calculated wavevectors could be missed, as could a weak one to a uniform strain.", "The Debye temperature is that of a Debye spectrum with the same mean frequency, and can lie far from the usual one, which rests on the sound waves.", "The dispersion's lines are in the reciprocal axes of the conventional cell, and run from Γ up to the wave that doubles the primitive cell. A point with * is interpolated, which is least sure for the lowest branches, and can make a real mode imaginary. At ζ = 0 the longitudinal modes have their shift for that direction.", "Wavevectors q are in the reciprocal axes of the conventional cell.", "The remaining notes are on the crystal's structure and ground state.", "r²SCAN binds monovalent Cu in oxides too weakly against divalent Cu and the metal, by about 0.1 eV for each Cu atom in our test against measurement. So it makes Cu₂O unstable against CuO and Cu, though the real one is stable.", "r²SCAN+U can choose the wrong magnetic order, or give one to a crystal that really has none."], "caution": "The crystal's structure or ground state is in some doubt; see the notes after the results.", "values": {"has_imaginary_modes": false, "highest_frequency_cm-1": 571, "optical_frequencies_at_gamma_cm-1": [159, 164, 172, 181, 184, 189, 189, 193, 193, 199, 201, 202, 206, 208, 214, 218, 225, 225, 254, 262, 264, 266, 275, 275, 284, 294, 301, 321, 330, 350, 350, 354, 357, 364, 377, 386, 389, 392, 393, 397, 401, 404, 406, 410, 422, 422, 436, 447, 484, 484, 503, 506, 515, 522, 524, 525, 543], "highest_longitudinal_frequency_at_gamma_cm-1": 571, "frequencies_at_zone_boundary_cm-1": {"q = (0, 1/2, 1/2)": [65, 130, 132, 134, 157, 158, 162, 167, 193, 194, 200, 207, 209, 210, 214, 215, 215, 218, 220, 222, 224, 227, 243, 254, 259, 259, 263, 263, 273, 292, 299, 338, 349, 353, 358, 375, 376, 383, 384, 390, 397, 399, 410, 414, 415, 420, 423, 435, 437, 440, 473, 479, 490, 493, 508, 523, 526, 526, 555, 555], "q = (0, 0, 1/2)": [86, 95, 97, 103, 164, 173, 177, 183, 185, 187, 189, 191, 196, 199, 199, 202, 206, 209, 221, 224, 235, 238, 263, 265, 268, 272, 276, 282, 284, 291, 327, 328, 349, 351, 358, 359, 362, 370, 383, 383, 387, 394, 400, 406, 408, 410, 425, 432, 439, 441, 485, 495, 498, 499, 509, 526, 526, 540, 547, 551], "q = (0, 1/2, 0)": [100, 106, 115, 117, 155, 167, 177, 182, 190, 190, 193, 197, 198, 199, 205, 214, 215, 215, 219, 224, 231, 232, 254, 255, 267, 276, 280, 282, 285, 285, 287, 351, 357, 364, 368, 370, 376, 379, 385, 392, 393, 394, 401, 405, 410, 414, 422, 439, 441, 447, 472, 489, 497, 498, 510, 514, 524, 528, 537, 539], "q = (1/2, 0, 1/2)": [117, 135, 141, 152, 162, 163, 168, 176, 179, 180, 183, 185, 192, 195, 201, 202, 204, 204, 218, 225, 235, 240, 248, 253, 264, 267, 271, 277, 282, 289, 326, 327, 334, 341, 351, 353, 368, 372, 380, 380, 386, 388, 401, 411, 417, 418, 430, 435, 441, 447, 466, 476, 482, 505, 507, 534, 543, 545, 548, 549], "q = (1/2, 0, 0)": [118, 126, 137, 138, 159, 165, 171, 174, 175, 178, 180, 185, 194, 198, 198, 203, 207, 208, 216, 219, 226, 227, 261, 266, 269, 275, 275, 286, 293, 296, 326, 327, 346, 347, 349, 357, 369, 372, 383, 385, 386, 393, 393, 398, 411, 420, 424, 425, 435, 445, 461, 489, 498, 505, 512, 524, 528, 542, 548, 553], "q = (1/2, 1/2, 0)": [125, 129, 134, 141, 150, 162, 162, 173, 176, 189, 192, 193, 199, 199, 205, 210, 212, 213, 215, 215, 241, 241, 254, 257, 266, 271, 277, 282, 284, 289, 296, 351, 355, 360, 363, 373, 375, 381, 382, 386, 387, 401, 401, 405, 409, 417, 420, 420, 436, 438, 485, 490, 495, 499, 510, 512, 517, 526, 532, 536], "q = (1/2, 1/2, 1/2)": [126, 147, 150, 158, 160, 162, 168, 171, 173, 179, 180, 187, 188, 191, 196, 201, 207, 215, 228, 236, 243, 243, 251, 259, 263, 267, 268, 273, 275, 283, 287, 347, 350, 358, 361, 368, 368, 380, 387, 392, 394, 395, 400, 402, 411, 417, 419, 427, 450, 456, 470, 475, 488, 509, 513, 514, 521, 523, 540, 545]}, "dispersion_cm-1": {"(ζ, 0, 0)": {"ζ = 0": [0, 0, 0, 159, 164, 172, 181, 184, 189, 189, 193, 193, 199, 202, 202, 206, 208, 214, 218, 225, 225, 254, 262, 264, 266, 275, 275, 284, 294, 301, 321, 330, 350, 350, 357, 364, 370, 377, 386, 389, 392, 393, 397, 401, 406, 406, 421, 422, 436, 447, 484, 484, 503, 505, 515, 521, 524, 525, 543, 565], "ζ = 1/4*": [62, 72, 117, 151, 164, 167, 174, 177, 182, 183, 187, 189, 192, 193, 198, 205, 207, 212, 215, 222, 228, 250, 256, 261, 278, 279, 284, 286, 293, 305, 309, 336, 340, 348, 351, 363, 370, 374, 381, 384, 388, 389, 392, 404, 414, 419, 425, 430, 438, 446, 469, 476, 488, 510, 512, 525, 533, 535, 542, 562], "ζ = 1/2": [118, 126, 137, 138, 159, 165, 171, 174, 175, 178, 180, 185, 194, 198, 198, 203, 207, 208, 216, 219, 226, 227, 261, 266, 269, 275, 275, 286, 293, 296, 326, 327, 346, 347, 349, 357, 369, 372, 383, 385, 386, 393, 393, 398, 411, 420, 424, 425, 435, 445, 461, 489, 498, 505, 512, 524, 528, 542, 548, 553]}, "(0, ζ, 0)": {"ζ = 0": [0, 0, 0, 159, 164, 172, 181, 184, 189, 189, 193, 193, 199, 202, 202, 206, 208, 214, 218, 225, 225, 254, 262, 264, 266, 275, 275, 284, 294, 301, 321, 330, 350, 350, 357, 364, 377, 385, 388, 392, 393, 394, 397, 401, 405, 407, 420, 422, 436, 447, 484, 484, 503, 504, 515, 522, 524, 524, 543, 554], "ζ = 1/4*": [53, 60, 99, 147, 160, 167, 176, 179, 185, 186, 191, 196, 199, 200, 204, 207, 210, 214, 222, 226, 241, 246, 252, 262, 264, 272, 278, 283, 283, 298, 308, 340, 352, 355, 365, 374, 375, 380, 382, 389, 394, 395, 399, 406, 407, 417, 419, 422, 434, 460, 478, 486, 491, 508, 513, 516, 520, 526, 543, 548], "ζ = 1/2": [100, 106, 115, 117, 155, 167, 177, 182, 190, 190, 193, 197, 198, 199, 205, 214, 215, 215, 219, 224, 231, 232, 254, 255, 267, 276, 280, 282, 285, 285, 287, 351, 357, 364, 368, 370, 376, 379, 385, 392, 393, 394, 401, 405, 410, 414, 422, 439, 441, 447, 472, 489, 497, 498, 510, 514, 524, 528, 537, 539]}, "(0, 0, ζ)": {"ζ = 0": [0, 0, 0, 159, 164, 172, 181, 184, 189, 189, 193, 193, 199, 202, 202, 206, 208, 214, 218, 225, 225, 254, 262, 264, 266, 275, 275, 284, 294, 301, 321, 330, 350, 350, 354, 357, 364, 377, 386, 392, 393, 396, 401, 404, 406, 410, 421, 422, 436, 447, 484, 484, 503, 505, 515, 522, 524, 525, 543, 561], "ζ = 1/4*": [47, 50, 91, 132, 146, 175, 176, 182, 185, 190, 196, 196, 198, 200, 202, 206, 210, 216, 221, 225, 233, 239, 258, 267, 269, 271, 276, 282, 284, 310, 318, 333, 338, 353, 356, 359, 364, 371, 376, 388, 391, 395, 399, 406, 414, 416, 422, 429, 440, 442, 483, 493, 498, 505, 510, 512, 531, 539, 542, 558], "ζ = 1/2": [86, 95, 97, 103, 164, 173, 177, 183, 185, 187, 189, 191, 196, 199, 199, 202, 206, 209, 221, 224, 235, 238, 263, 265, 268, 272, 276, 282, 284, 291, 327, 328, 349, 351, 358, 359, 362, 370, 383, 383, 387, 394, 400, 406, 408, 410, 425, 432, 439, 441, 485, 495, 498, 499, 509, 526, 526, 540, 547, 551]}}, "density_of_states": {"bin_width_cm-1": 40, "percent_of_modes": [0, 1, 2, 5, 15, 13, 10, 6, 6, 12, 10, 4, 7, 7, 0]}, "mean_frequency_cm-1": 318, "mean_frequency_by_element_cm-1": {"Cu": 204, "Ni": 230, "O": 409}, "debye_temperature_of_the_mean_frequency_K": 610, "widest_gap_cm-1": 0, "zero_point_energy_meV_per_atom": 59.1, "vibrational_free_energy_meV_per_atom": {"50 K": 59, "100 K": 58, "200 K": 50, "298 K": 34, "600 K": -52, "1000 K": -223}, "vibrational_entropy_J_per_K_mol_atoms": {"50 K": 0.5, "100 K": 3.5, "200 K": 11.8, "298 K": 19.1, "600 K": 34.7, "1000 K": 47.0}, "isochoric_heat_capacity_J_per_K_mol_atoms": {"50 K": 1.7, "100 K": 7.5, "200 K": 16.4, "298 K": 20.3, "600 K": 23.6, "1000 K": 24.4}, "isochoric_specific_heat_at_298_K_J_per_g_K": 0.539, "mean_on_site_force_constant_N_per_m": {"Cu": 178, "Ni": 203, "O": 167}, "rms_displacement_along_one_axis_at_298_K_Å": {"Cu": 0.065, "Ni": 0.062, "O": 0.072}, "rms_displacement_along_one_axis_at_0_K_Å": {"Cu": 0.038, "Ni": 0.038, "O": 0.054}, "rms_displacement_by_axis_at_298_K_Å": {"Cu": {"a": 0.063, "b": 0.066, "c": 0.065}, "Ni": {"a": 0.06, "b": 0.062, "c": 0.062}, "O": {"a": 0.07, "b": 0.071, "c": 0.074}}}, "structure": {"cell": {"a": 5.111, "b": 5.928, "c": 6.589, "alpha": 102.6, "beta": 97.57, "gamma": 105.79}, "sites": [["Cu", "1a", 0, 0, 0], ["Ni", "1c", 0, 0.5, 0], ["Ni", "2i", 0.2, 0.9004, 0.4004], ["Ni", "2i", 0.2018, 0.4017, 0.3992], ["Ni", "2i", 0.3971, 0.2959, 0.8013], ["Ni", "2i", 0.4002, 0.796, 0.7998], ["O", "2i", 0.0973, 0.4475, 0.6988], ["O", "2i", 0.1001, 0.9492, 0.7015], ["O", "2i", 0.2918, 0.8568, 0.097], ["O", "2i", 0.3158, 0.3713, 0.1069], ["O", "2i", 0.4986, 0.2472, 0.4988]], "relaxed_in": "r²SCAN+U (U = 2.4 eV on Ni)", "starting_structure": "a calculated one from the Materials Project"}, "ground_state": {"method": "r²SCAN+U", "program": "dft", "energy_above_hull_meV_per_atom": 26, "magnetic_order": "ferrimagnetic", "kind_of_order_is_decided_in_this_method": false}, "notes_on_the_results": {"notes": ["The zone's boundary is listed only where a wave doubles the cell. The softest mode there has 52% of its kinetic energy on Ni and 48% on O. O moves furthest.", "The spectrum has no gap wider than 6 cm⁻¹.", "The remaining notes are on the crystal's structure and ground state.", "The magnetic order is undecided, since the lowest states are too close to rank with confidence.", "The gap depends on the order: in r²SCAN+U and on the same k-points, another state, with opposed spins and no net moment, has a gap that is 0.06 eV wider.", "The crystal has moments on Cu, which has no U, and in our tests on such compounds the gap in r²SCAN+U was typically a third of HSE06's."]}, "run_times": {"this_property": ["r²SCAN+U single point, 286 runs (spin-polarised): from 70 s (20 atoms, 384 k-points) to 11 min (40 atoms, 192 k-points) on 16 vCPUs, summing to 22 h.", "PBEsol+U single point, 4 runs (20 atoms, spin-polarised): from 23 s (36 k-points, light settings) to 47 s (60 k-points) on 4 vCPUs (Intel Xeon), summing to 2.1 min.", "PBEsol+U single point (20 atoms, 240 k-points, spin-polarised): 33 s on 16 vCPUs (Intel Xeon).", "PBEsol+U search for the lowest filling of the orbitals, 2 runs (20 atoms, 18 k-points, spin-polarised, light settings): 33 to 43 s each on 4 vCPUs (Intel Xeon).", "PBEsol+U relaxation (20 atoms, 60 k-points, spin-polarised, 5 steps): 16 s on 16 vCPUs (AMD EPYC).", "PBEsol+U single point with band energies, 3 runs (20 atoms, 240 k-points, spin-polarised): from 21 s (bands at 30 k-points) to 56 s (bands at 45 k-points) on 16 vCPUs, summing to 1.8 min.", "PBEsol+U DFPT permittivity and Born charges with their ground state (20 atoms, 144 k-points, further k-points of its own for the field's response, spin-polarised): 2.1 min on 16 vCPUs (AMD EPYC).", "phonopy, phonon spectrum and thermal properties from given force constants (20 atoms): 13 s on 4 vCPUs (AMD EPYC).", "phonopy, phonon density of states from given force constants (20 atoms): 8 s on 4 vCPUs (AMD EPYC).", "phonopy, phonon dispersion from given force constants (20 atoms): 2 s on 4 vCPUs (AMD EPYC).", "Together these used 355 vCPU-hours."]}}